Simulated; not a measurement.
{"formula": "LaNiSn", "space_group": "Pnma", "property": "vacancy", "of": {"defect": "Ni vacancy", "charge": 0}, "method": {"name": "r²SCAN supercell, relaxed in a fixed cell", "program": "dft", "known_error": "In 25 pure metals the vacancy's energy was 0.3 eV from the measured one on average and up to 1.1 eV off; no alloy or metallic compound was checked, and of magnetic compounds only two oxides, whose O vacancies were 0.3 and 0.9 eV too high."}, "notes": ["It is in a supercell of 48 atoms that repeats every 10.7 Å.", "In the compound the chemical potential of Ni is at most its element's, and wherever it is lower, the vacancy costs less by as much.", "The values leave out spin–orbit coupling."], "structure": {"cell": {"a": 7.856, "b": 4.747, "c": 7.216}, "sites": [["La", "4c", 0.0355, 0.25, 0.1859], ["Ni", "4c", 0.3293, 0.25, 0.9262], ["Sn", "4c", 0.1782, 0.25, 0.6045]], "relaxed_in": "r²SCAN", "starting_structure": "a calculated one from the Materials Project"}, "values": {"formation_energy_with_its_atom_put_in_its_element_eV": 0.77, "the_same_with_no_atom_moved_eV": 0.91, "element_as": "ferromagnetic fcc Ni (space group Fm-3m)", "change_of_net_moment_muB": 0.0}, "ground_state": {"method": "r²SCAN", "program": "dft", "energy_above_hull_meV_per_atom": 3, "magnetic_order": "none"}, "notes_on_the_results": {"notes": ["Relaxing moves the nearest atoms: 4 Sn by 0.01 to 0.14 Å outwards; 3 La by 0.10 Å inwards.", "A learned potential (PET-OMat) gave DFT its first guess, and found no other low minimum by pushing the atoms around this vacancy."]}, "run_times": {"this_property": ["The learned potential PET-OMat, relaxations of a supercell with a vacancy (47 atoms, 1 defect position): 23 s on 16 vCPUs (AMD EPYC).", "r²SCAN relaxation in a fixed cell, 2 runs (16 k-points): 43 s (48 atoms, 4 steps) and 49 s (47 atoms, 5 steps) on 16 vCPUs (AMD EPYC).", "r²SCAN single point, 5 runs: from 19 s (12 atoms, 512 k-points) to 3.2 min (47 atoms, 128 k-points) on 16 vCPUs (AMD EPYC), summing to 6.3 min.", "r²SCAN single point (12 atoms, 64 k-points): 15 s on 4 vCPUs (AMD EPYC).", "Together these used 2.2 vCPU-hours.", "Its runs, timed or not, include those on the perfect crystal, but not any shared ones behind its element's energy."]}}